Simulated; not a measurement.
{"formula": "Ag2TeSe", "space_group": "Cm", "property": "Seebeck coefficient against doping and temperature", "of": {"carriers": "electrons"}, "method": {"name": "Boltzmann equation at a constant relaxation time, on HSE06's bands with spin–orbit coupling, as our own script fitted them to its levels and r²SCAN's", "program": "The DFT code and BoltzTraP2 26.3.1", "known_error": "In our tests on five undoped semimetals at 300 K, it had the wrong sign in two, and missed the measured coefficients by 8 to 79 μV/K, while it gave another, Fe₂VAl, a false gap of about 1 eV. In later tests with the DFT code on ScAs and WSi₂, whose bands overlap by over 1 eV, it had the right signs, and missed their small coefficients by up to 7 μV/K. Our only test on a doped crystal whose bands overlap by over 0.1 eV in r²SCAN was Cu₃SbSe₄, which is really a semiconductor, and there it missed measured coefficients by up to 370 μV/K."}, "notes": ["Each mass is that of one parabolic band with as many electrons and the same conductivity or Seebeck coefficient. Those are of the electrons alone, and count the undoped crystal's own among them.", "The values without an axis are for grains of all orientations side by side. In so low a symmetry the axes are the conductivity's principal ones, which are found anew at each doping and temperature.", "While one sign of carrier conducts, the coefficient depends on how the relaxation time changes with energy, and not on its length. The second set of values has scattering in proportion to the density of states, which in doped crystals missed measurements by more, nearly always falling short, and sometimes had the wrong sign. Among undoped semimetals it had the measured sign in CoSi, NbP, NbAs, TaAs and ScAs, but on r²SCAN's bands not in Fe₂VAl.", "Doping only moves the Fermi level in the static crystal's bands, which is crude at 10²¹ per cm³. Phonon drag and polarons are left out, and whether the crystal can be so doped or so heated isn't calculated.", "The remaining notes are on the crystal's structure and ground state.", "r²SCAN+rVV10 puts Cu's and Ag's filled d levels too high, so such a compound's gap is typically 0.6 to 1.1 eV too narrow, and can close."], "caution": "Some of these results are doubtful; see the notes after them.", "values": {"net_doping_per_cm3": [1e+18, 1e+19, 1e+20, 1e+21], "seebeck_coefficient_microvolt_per_K": {"300 K": [-11, -11, -11, -13], "600 K": [-20, -20, -21, -27], "900 K": [-26, -26, -28, -41]}, "seebeck_coefficient_with_scattering_by_density_of_states_microvolt_per_K": {"300 K": [-8, -8, -8, -18], "600 K": [-13, -13, -14, -29], "900 K": [-19, -19, -21, -33]}, "seebeck_coefficient_by_axis_microvolt_per_K": {"best conducting": {"300 K": [-31, -30, -28, -19], "600 K": [-57, -56, -54, -38], "900 K": [-77, -77, -75, -58]}, "second": {"300 K": [15, 15, 16, 13], "600 K": [30, 30, 31, 19], "900 K": [44, 44, 44, 24]}, "third": {"300 K": [1, 1, 2, -2], "600 K": [5, 5, 6, -5], "900 K": [13, 13, 11, -9]}}, "conductivity_over_relaxation_time_1e18_per_ohm_m_s": {"300 K": [55, 55, 56, 76], "600 K": [55, 55, 57, 78], "900 K": [57, 57, 58, 80]}, "conductivity_over_relaxation_time_by_axis_1e18_per_ohm_m_s": {"best conducting": {"300 K": [86, 87, 94, 170], "600 K": [87, 88, 95, 180], "900 K": [90, 91, 98, 180]}, "second": {"300 K": [48, 48, 46, 28], "600 K": [49, 48, 46, 30], "900 K": [50, 49, 47, 33]}, "third": {"300 K": [29, 29, 29, 26], "600 K": [29, 29, 29, 27], "900 K": [30, 30, 29, 29]}}, "undoped_seebeck_coefficient_microvolt_per_K": {"300 K": -11, "600 K": -20, "900 K": -26}, "undoped_seebeck_coefficient_with_scattering_by_density_of_states_microvolt_per_K": {"300 K": -8, "600 K": -13, "900 K": -19}, "undoped_seebeck_coefficient_by_axis_microvolt_per_K": {"best conducting": {"300 K": -31, "600 K": -57, "900 K": -77}, "second": {"300 K": 15, "600 K": 30, "900 K": 44}, "third": {"300 K": 1, "600 K": 5, "900 K": 13}}, "undoped_conductivity_over_relaxation_time_1e18_per_ohm_m_s": {"300 K": 55, "600 K": 55, "900 K": 57}, "undoped_conductivity_over_relaxation_time_by_axis_1e18_per_ohm_m_s": {"best conducting": {"300 K": 86, "600 K": 87, "900 K": 90}, "second": {"300 K": 48, "600 K": 49, "900 K": 50}, "third": {"300 K": 29, "600 K": 29, "900 K": 30}}, "undoped_carriers_of_each_sign_per_cm3": {"300 K": 3.6e+20, "600 K": 3.8e+20, "900 K": 4.2e+20}, "fermi_level_above_the_conduction_band_bottom_eV": {"300 K": [0.28, 0.28, 0.3, 0.5], "600 K": [0.28, 0.28, 0.3, 0.5], "900 K": [0.28, 0.28, 0.3, 0.5]}, "conductivity_mass_in_electron_masses": {"300 K": [0.31, 0.31, 0.32, 0.41], "600 K": [0.32, 0.32, 0.33, 0.41], "900 K": [0.34, 0.34, 0.35, 0.42]}, "seebeck_mass_in_electron_masses": {"300 K": [0.66, 0.66, 0.64, 0.67], "600 K": [0.66, 0.66, 0.65, 0.69], "900 K": [0.67, 0.67, 0.67, 0.71]}, "highest_power_factor_over_relaxation_time_1e10_W_per_m_K2_s": {"300 K": 1.3, "600 K": 5.8, "900 K": 13}, "doping_at_that_power_factor_per_cm3": {"300 K": 1e+21, "600 K": 1e+21, "900 K": 1e+21}, "seebeck_coefficient_at_that_power_factor_microvolt_per_K": {"300 K": -13, "600 K": -27, "900 K": -41}, "overlap_of_these_bands_eV": 0.58}, "structure": {"cell": {"a": 8.129, "b": 4.551, "c": 5.925, "beta": 105.25}, "sites": [["Ag", "2a", 0, 0, 0], ["Ag", "2a", 0.1098, 0, 0.5674], ["Te", "2a", 0.343, 0, 0.0748], ["Se", "2a", 0.4321, 0, 0.5435]], "relaxed_in": "r²SCAN+rVV10", "starting_structure": "a calculated one from the Alexandria database"}, "ground_state": {"method": "r²SCAN+rVV10", "program": "dft", "energy_above_hull_meV_per_atom": 104, "magnetic_order": "none"}, "notes_on_the_results": {"notes": ["The bands are r²SCAN's, corrected by a fit to HSE06's own levels at 84 k-points. Near the edges the fit misses a point that is left out of it by about 20 meV, on average.", "The bands have an overlap of 0.58 eV, against an overlap of 0.68 eV in r²SCAN with spin–orbit coupling. A narrow gap or an overlap can change much with the method, and these results with it.", "Within 0.3 eV of their bottom, the conduction bands have minima at a point near k = (0.24, 0.05, −0.46) (4 valleys, in one spin–orbit branch). Here k is in the reciprocal axes of the conventional cell. Near the conduction band's bottom the fit misses one of HSE06's own levels by 39 meV, so a valley there may be only the fit's, and the electrons' masses and coefficients may be well off. Valleys with a barrier of under 15 meV between them count as one. Where the coupling parts the spins, a valley that is named for a point may lie beside it.", "BoltzTraP2 interpolated the bands from 639 k-points that symmetry leaves distinct, and misses further points in and around the overlap by about 7 meV.", "If the real crystal has a gap, even HSE06 may leave it too narrow or closed, since the structure was relaxed without one, which can move the bonds that set it.", "The undoped crystal's own electrons and holes change the coefficient by 10 μV/K or more up to 10²⁰ per cm³ at 300 K, up to 10²¹ at 600 K and up to 10²¹ at 900 K, and the second set's often at heavier doping and lower temperature too. Those values hang on the overlap, and on giving electrons and holes the same relaxation time.", "The undoped values hang on the overlap, and the coefficient above all on the assumption that electrons and holes have the same relaxation time.", "The highest power factor is sought among the dopings of 10¹⁷ to 10²¹ per cm³ that give the coefficient the carriers' own sign, and leave the Fermi level within 0.5 eV of the overlap. At 300, 600 and 900 K it is still rising at one of those limits. At 300, 600 and 900 K its coefficient is under 100 μV/K in size, so the carriers' own conduction of heat would leave a poor thermoelectric."]}, "run_times": {"this_property": ["r²SCAN single point (4 atoms, 100 k-points): 9 s on 4 vCPUs (AMD EPYC).", "r²SCAN single point (4 atoms, 2,160 k-points): 17 s on 16 vCPUs (AMD EPYC).", "r²SCAN single point with band energies, 2 runs (4 atoms, 450 k-points): 13 s (bands at 516 k-points) and 27 s (bands at 1,926 k-points) on 16 vCPUs (AMD EPYC).", "r²SCAN single point with band energies, 2 runs (4 atoms, 450 k-points): 16 s (bands at 41 k-points) and 16 s (bands at 37 k-points) on 4 vCPUs (AMD EPYC).", "r²SCAN+SOC single point with band energies, 8 runs (4 atoms, 486 k-points): from 18 s (bands at 60 k-points) to 1.8 min (bands at 133 k-points) on 16 vCPUs, summing to 4.7 min.", "Gaussian-process model of a hybrid's correction to the bands, 4 runs: 1 to 2 s each on 4 vCPUs (Intel Xeon), summing to 6 s.", "HSE06+SOC single point with band energies, 3 runs (4 atoms, 48 k-points, light settings): from 60 s (bands at 20 k-points) to 2.3 min (bands at 27 k-points) on 16 vCPUs, summing to 4.3 min.", "BoltzTraP2, band interpolation and Boltzmann transport (4 atoms, 12 bands, 639 irreducible k-points): 12 s on 4 vCPUs (Intel Xeon).", "BoltzTraP2, band interpolation and search for valleys (4 atoms, 12 bands, 639 irreducible k-points): 8 s on 4 vCPUs (Intel Xeon).", "Together these used 2.7 vCPU-hours."]}}